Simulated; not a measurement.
{"formula": "Ba2(NO3)(OH)3", "space_group": "P-62m", "property": "lattice thermal conductivity", "of": {"temperature_K": 300}, "method": {"name": "the phonons' Boltzmann equation with three-phonon, four-phonon and isotope scattering, and wave-like tunnelling between branches, on forces from r²SCAN", "program": "The DFT code, phono3py 4.13 and FourPhonon 1.3, with our own scripts for the force constants", "known_error": "In our tests near 300 K, some in PBEsol, crystals that were too anharmonic for this method or had imaginary modes came out at 0.3 to 4 times the measured value."}, "notes": ["An element's sites are numbered in the order in which the structure lists them.", "Wavevectors q are in the reciprocal axes of the conventional cell.", "The remaining notes are on the crystal's structure and ground state.", "The gap in r²SCAN is typically 20 to 30% too narrow, by our tests."], "caution": "Some of these results are doubtful; see the notes after them.", "values": {"conductivity_W_per_m_K": null}, "structure": {"cell": {"a": 6.94, "c": 3.809}, "sites": [["Ba", "2c", "1/3", "2/3", 0], ["N", "1a", 0, 0, 0], ["H", "3g", 0.3092, 0, 0.5], ["O", "3f", 0.8194, 0, 0], ["O", "3g", 0.4484, 0, 0.5]], "relaxed_in": "r²SCAN", "starting_structure": "a measured one from the Crystallography Open Database"}, "ground_state": {"method": "r²SCAN", "program": "dft", "energy_above_hull_meV_per_atom": 0, "magnetic_order": "none"}, "notes_on_the_results": {"notes": ["The conductivity isn't settled, since the calculation gives its phonons a mean width of 51.2% of their frequencies, counting none as over 100%, which is too wide for the method, whose limit is 8%. That width may be the method's error, since the crystal has stiff bonds, with phonons up to 3774 cm⁻¹, and where such bonds swing, as in a molecular ion, this method can overstate four-phonon scattering. Without four-phonon scattering, whose calculated rates are unsure once they are so high, the mean width would be 5.4%. The fitted force constants give no imaginary phonon.", "The solution itself came to 1.52 W/(m K), as a mean over directions. That and the figures below may be far off, and count as no values. In our tests, crystals that were too anharmonic mostly came out at 0.4 to 0.9 times their measured conductivities, but CuI at 4 times. The force constants were fitted to the forces in 90 randomly displaced supercells, with Born charges found by perturbation theory with r²SCAN.", "By direction, the solution came to 2.12 W/(m K) in the plane of a and b, and 0.31 along c.", "The heat capacity is 2.13 MJ/(m³ K). In displacements as large as classical thermal motion's, the cubic forces are 18% of the harmonic ones. The strongest bonds set that figure, which says little of a loosely held atom. Over all the modes, most of which carry little heat, the phonons' widths are on average 51.2% of their frequencies, and would be 5.4% without four-phonon scattering. Four-phonon collisions make 48% of the scattering of those that carry the heat.", "Half of the heat is carried by phonons below 139 cm⁻¹, and nine tenths below 279, in a spectrum that reaches 3774 and whose widest gap runs from 1438 to 3772. Half is carried by free paths of over 0.43 nm, in modes that hold 6.0% of the heat capacity. Half is carried by phonons that are faster than 1.2 km/s, and half by those that live longer than 0.44 ps. These medians follow whichever modes still carry the heat, so more scattering can raise them. Those figures are of the mean over directions. In the worst one, half of the heat is carried by modes that hold 2.5% of the heat capacity, and the carriers' velocities have a median component that way of 1.5 km/s, and their lifetimes a median of 0.34 ps. In the best, those are 2.4%, 0.73 km/s and 0.56 ps.", "By frequency, in steps of 50 cm⁻¹ from zero, the shares of the heat are 15, 11, 25, 3, 26 and 15%, with 5% above 300. By branch, counted from the lowest at each wavevector, the first 6 carry 1, 14, 0, 0, 3 and 5%, and the other 30 together 77%.", "These are the 8 modes with the largest shares of the heat on this mesh of 735 wavevectors, each with its number of equivalent wavevectors, its frequency, speed and lifetime, and their joint share: branch 2 at q = (1/7, 0, 0), ×6, 16 cm⁻¹, 1.9 km/s, 4.1 ps, 7.5%; branch 2 at q = (1/7, 0, 1/15), ×12, 24 cm⁻¹, 2.6 km/s, 0.75 ps, 4.1%; branch 9 at q = (2/7, 1/7, 4/15), ×24, 115 cm⁻¹, 1.6 km/s, 0.48 ps, 1.2%; branch 5 at q = (1/7, 0, 1/5), ×12, 71 cm⁻¹, 1.7 km/s, 0.75 ps, 1.2%; branch 11 at q = (1/7, 0, 1/3), ×12, 134 cm⁻¹, 1.9 km/s, 0.55 ps, 1.1%; branch 11 at q = (1/7, 1/7, 1/3), ×12, 131 cm⁻¹, 1.9 km/s, 0.53 ps, 1.0%; branch 20 at q = (2/7, 1/7, 2/5), ×24, 256 cm⁻¹, 2.0 km/s, 0.23 ps, 1.0%; branch 20 at q = (2/7, 1/7, 1/3), ×24, 266 cm⁻¹, 2.3 km/s, 0.19 ps, 0.9%. The modes nearest Γ also stand for the longer waves that the mesh misses, so their shares, and those of the lowest frequencies, depend on the mesh. The four-phonon rates are sampled at random, so the lifetime and share of a mode that is scattered mostly that way can be far off.", "It would be 58% higher without four-phonon scattering, the same with one isotope of each element, and the same by relaxation times, which treat every collision as resisting the flow. Tunnelling between modes gives 94% of it, or 1.4 W/(m K), which is left out of the shares of the heat above. In grains of 100 nm, whose walls scatter every phonon, it is 1.52 W/(m K), or 100% as much. Of the heat in those grains, tunnelling aside, half is carried below 140 cm⁻¹ and nine tenths below 280, and the lowest three branches carry 15%. With the bulk crystal's tunnelling, the conductivity within such a grain is 2.12 W/(m K) along a, 2.12 along b and 0.30 along c. Tunnelling isn't calculated again for the mean values without four-phonon scattering, with one isotope of each element and in grains, but is held at 1.4 W/(m K).", "By the fitted force constants, the lowest optical mode at Γ is 35 cm⁻¹, moving the atoms mostly along c, with 99% of its kinetic energy on O (99% on O1); and the lowest mode of the waves that double the cell, at M, is 35 cm⁻¹, moving the atoms mostly along c, with 65% of its kinetic energy on O (60% on O1) and 35% on Ba. Under 40 cm⁻¹ the fit can be off by tens of cm⁻¹, and can hide a weak instability.", "At 300 K its phonons are strongly damped. Heat then also shifts their frequencies, which is left out, and can change the value by a third or more. The widths and the four-phonon share may be too high, and the conductivity too low, since the crystal has stiff bonds, with phonons up to 3774 cm⁻¹, and where such bonds swing, as in a molecular ion, this method can overstate four-phonon scattering. Hydrogen's zero-point motion is large, and its effect on the force constants is left out. In our test, r²SCAN gave LiH 1.5 times its measured conductivity, and NaH 3 times a pressed pellet's.", "In its harmonic spectrum, by frozen waves, a mode at Γ or on the zone's boundary is too soft, beside the calculation's noise, to be sure of its frequency or that it's real."]}, "run_times": {"this_property": ["Drawing of randomly displaced supercells: 2 s on 4 vCPUs (AMD EPYC).", "r²SCAN single point, 80 runs: from 11 s (36 atoms, 2×2×2 k-mesh) to 22 s (48 atoms, 2×2×2 k-mesh) on 4 vCPUs (AMD EPYC), summing to 19 min.", "r²SCAN single point, 14 runs: from 7 s (36 atoms, 18 k-points) to 14 s (60 atoms, 2×2×2 k-mesh) on 16 vCPUs (AMD EPYC), summing to 2.2 min.", "r²SCAN DFPT permittivity and Born charges with their ground state (12 atoms, 96 k-points, further k-points of its own for the field's response): 12 s on 16 vCPUs (AMD EPYC).", "phono3py and FourPhonon, phonon Boltzmann transport with three-phonon scattering and randomly sampled four-phonon processes, after a fit of force constants to given forces (12 atoms, 735 three-phonon q-points): 1.9 min on 16 vCPUs (Intel Xeon).", "Together these used 2.4 vCPU-hours."]}}